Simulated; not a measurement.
{"formula": "Ag2SeO3", "space_group": "P2_1/c", "property": "Bader charges", "method": {"name": "r²SCAN, with Bader's analysis of the density", "program": "our DFT code", "known_error": "In our tests on over 100 crystals, our DFT code's and VASP's mean charges of an element differed by 0.01 e in the median, and by about 0.3 e at most, in perchlorates, where our DFT code's match a calculation with all the electrons."}, "notes": ["A Bader charge is not an oxidation state: in a salt it's usually smaller, and in an alloy it also counts how the atoms share the space.", "Our own script averages the atoms' charges, and gives any maximum of the density on a bond between two like atoms of a non-metal or metalloid to those atoms.", "The remaining notes are on the crystal's structure and ground state.", "r²SCAN puts Cu's and Ag's filled d levels too high, so such a compound's gap is typically 0.8 to 1.5 eV too narrow, and can close."], "structure": {"cell": {"a": 4.823, "b": 10.358, "c": 6.982, "beta": 90.37}, "sites": [["Ag", "4e", 0.2227, 0.2493, 0.4034], ["Ag", "4e", 0.2303, 0.5846, 0.3729], ["Se", "4e", 0.2507, 0.5925, 0.8426], ["O", "4e", 0.1041, 0.1066, 0.6442], ["O", "4e", 0.273, 0.0344, 0.1869], ["O", "4e", 0.3118, 0.7188, 0.6885]], "relaxed_in": "r²SCAN", "starting_structure": "a measured one from the Crystallography Open Database"}, "values": {"mean_charges_e": {"Ag": 0.67, "Se": 2.0, "O": -1.11}, "mean_basin_volumes_Å3": {"Ag": 18.2, "Se": 14.0, "O": 12.3}}, "ground_state": {"method": "r²SCAN", "program": "our DFT code", "energy_above_hull_meV_per_atom": 0, "magnetic_order": "none"}, "run_times": {"this_property": ["Our DFT code, r²SCAN single point with Bader charges (24 atoms, 120 k-points): 22 s on 16 vCPUs (AMD EPYC)."]}}